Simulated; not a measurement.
{"formula": "C4H12Cu3N20", "space_group": "P-1", "property": "Bader charges", "method": {"name": "r²SCAN+rVV10, with Bader's analysis of the density", "program": "our DFT code", "known_error": "In our tests on over 100 crystals, our DFT code's and VASP's mean charges of an element differed by 0.01 e in the median, and by about 0.3 e at most, in perchlorates, where our DFT code's match a calculation with all the electrons."}, "notes": ["Sites are numbered by element in the order of the structure's list, and are given only where an element's atoms differ by 0.05 e or more.", "A Bader charge is not an oxidation state: in a salt it's usually smaller, and in an alloy it also counts how the atoms share the space.", "Our own script averages the atoms' charges, and gives any maximum of the density on a bond between two like atoms of a non-metal or metalloid to those atoms.", "The remaining notes are on the crystal's structure and ground state.", "r²SCAN makes azides too stable beside N₂. So an azide can seem stable though the real one would release energy by giving off N₂.", "Without a U, the gap in r²SCAN+rVV10 of a compound with moments on an open d shell can be several times too narrow.", "r²SCAN+rVV10 can choose the wrong magnetic order, or give one to a crystal that really has none."], "caution": "The crystal's structure or ground state is in some doubt; see the notes after the results.", "values": {"mean_charges_e": {"Cu": 1.12, "C": 0.3, "N": -0.3, "H": 0.12}, "charges_of_unlike_sites_e": {"N1": -0.43, "N2": -0.19, "N3": -0.41, "N4": -0.37, "N5": -0.2, "N6": -1.11, "N7": 0.04, "N8": -0.21, "N9": -1.07, "N10": -0.07, "N11": -0.4, "N12": -0.17, "N13": -0.03, "N14": -0.02, "N15": -0.19, "N16": -0.4, "N17": -0.21, "N18": -0.29, "N19": -0.03, "N20": -0.21, "H1": 0.05, "H2": 0.06, "H3": 0.07, "H4": 0.04, "H5": 0.44, "H6": 0.04, "H7": 0.04, "H8": 0.45, "H9": 0.07, "H10": 0.05, "H11": 0.08, "H12": 0.03}, "mean_basin_volumes_Å3": {"Cu": 9.8, "C": 8.0, "N": 13.0, "H": 5.7}}, "structure": {"cell": {"a": 8.387, "b": 10.342, "c": 11.311, "alpha": 104.28, "beta": 106.37, "gamma": 112.49}, "sites": [["Cu", "2i", 0.0173, 0.3171, 0.2983], ["Cu", "2i", 0.133, 0.4204, 0.0735], ["Cu", "2i", 0.2502, 0.5848, 0.8977], ["C", "2i", 0.0486, 0.0553, 0.3267], ["C", "2i", 0.0816, 0.9202, 0.6119], ["C", "2i", 0.2992, 0.8188, 0.6183], ["C", "2i", 0.3226, 0.975, 0.825], ["N", "2i", 0.0256, 0.4125, 0.8889], ["N", "2i", 0.086, 0.7002, 0.2136], ["N", "2i", 0.114, 0.7403, 0.9447], ["N", "2i", 0.1048, 0.5496, 0.7049], ["N", "2i", 0.1533, 0.503, 0.621], ["N", "2i", 0.1497, 0.1927, 0.3037], ["N", "2i", 0.1961, 0.8034, 0.3115], ["N", "2i", 0.1795, 0.8629, 0.0341], ["N", "2i", 0.1898, 0.8598, 0.6874], ["N", "2i", 0.2, 0.4562, 0.5414], ["N", "2i", 0.2315, 0.4665, 0.27], ["N", "2i", 0.2127, 0.2375, 0.0153], ["N", "2i", 0.2421, 0.9809, 0.1175], ["N", "2i", 0.3256, 0.3475, 0.7904], ["N", "2i", 0.3685, 0.5811, 0.3585], ["N", "2i", 0.362, 0.5993, 0.0875], ["N", "2i", 0.3683, 0.259, 0.0577], ["N", "2i", 0.4789, 0.73, 0.8982], ["N", "2i", 0.4994, 0.6894, 0.4433], ["N", "2i", 0.478, 0.3749, 0.8515], ["H", "2i", -0.0006, 0.8361, 0.5079], ["H", "2i", 0.0308, 0.0435, 0.7691], ["H", "2i", 0.1501, 0.0346, 0.3929], ["H", "2i", 0.1815, 0.0273, 0.613], ["H", "2i", 0.1742, 0.1629, 0.2205], ["H", "2i", 0.2029, 0.7288, 0.5186], ["H", "2i", 0.2446, 1.005, 0.8788], ["H", "2i", 0.2796, 0.263, 0.3832], ["H", "2i", 0.3849, 0.7818, 0.678], ["H", "2i", 0.3941, 0.9181, 0.6071], ["H", "2i", 0.4008, 0.9276, 0.8769], ["H", "2i", 0.4235, 0.0778, 0.8211]], "relaxed_in": "r²SCAN+rVV10", "starting_structure": "a measured one from the Crystallography Open Database"}, "ground_state": {"method": "r²SCAN+rVV10", "program": "our DFT code", "energy_above_hull_meV_per_atom": 399, "magnetic_order": "ferromagnetic", "kind_of_order_is_decided_in_this_method": false}, "notes_on_the_results": {"notes": ["The basins leave out 2% of the cell, where the density is under 0.001 electrons per bohr³.", "The remaining notes are on the crystal's structure and ground state.", "Its volume ends 7% smaller than in the measured structure from which it began. The calculation leaves out thermal and zero-point expansion.", "The magnetic order is undecided, since the lowest states are too close to rank with confidence.", "The gap depends on the order: in r²SCAN+rVV10 and on the same k-points, another state, with opposed spins and no net moment, has a gap that is 0.13 eV wider."]}, "run_times": {"this_property": ["Our DFT code, r²SCAN+rVV10 single point with Bader charges (78 atoms, 64 k-points, spin-polarised): 4.2 min on 16 vCPUs (AMD EPYC)."]}}